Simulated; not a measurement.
{"formula": "CaBi", "space_group": "C2/m", "property": "electric field gradients and quadrupole couplings", "method": {"name": "r²SCAN+rVV10", "program": "dft", "known_error": "In our tests on 74 crystals, 83 quadrupole couplings of various elements lay typically 10% from the measured ones, and within 25% four times in five, though small ones can be far off."}, "notes": ["The gradients are for atoms at rest. Vzz is the tensor's principal value of largest size. A coupling is the size of eQVzz/h, for the isotope's tabulated quadrupole moment Q (Stone, IAEA, INDC(NDS)-0833, 2021, and for Bi arXiv:2503.19488). The gradients are calculated with harder PAW data than usual, which can change the gradients at elements other than Bi by about a tenth.", "Spin–orbit coupling is left out, which can move the gradients at and beside Bi. In our tests it moved some heavy elements' by next to nothing, and Bi's in Bi₂Se₃ by over half."], "caution": "Some of these results are doubtful; see the notes after them.", "structure": {"cell": {"a": 12.18, "b": 4.484, "c": 4.809, "beta": 106.26}, "sites": [["Ca", "4i", 0.1227, 0, 0.2918], ["Bi", "4i", 0.388, 0, 0.2346]], "relaxed_in": "r²SCAN+rVV10", "starting_structure": "a calculated one from the Alexandria database"}, "values": {"sites": {"Ca": {"Vzz_1e21_V_per_m2": 1.12, "asymmetry": 0.08, "isotope": "43Ca", "quadrupole_coupling_size_MHz": 1.1, "highest_NQR_line_MHz": 0.236}, "Bi": {"Vzz_1e21_V_per_m2": 94.7, "asymmetry": 0.12, "Vzz_axis": "towards a neighbouring Bi", "isotope": "209Bi", "quadrupole_coupling_size_MHz": 966, "highest_NQR_line_MHz": 161}}}, "ground_state": {"method": "r²SCAN+rVV10", "program": "dft", "energy_above_hull_meV_per_atom": 62, "magnetic_order": "none"}, "notes_on_the_results": {"notes": ["By Löwdin's projections, Bi's p orbital along the axis of Vzz holds 0.97 electrons, and the two across it 1.43 each on average. These counts move charge from anions to cations, so they compare only between sites with like neighbours, and to about 0.03 electron. In our tests such counts followed large changes of a gradient, but not always those of about 10%.", "At Ca, a coarser mesh of k-points may change the gradient by up to a quarter, or by 0.04 × 10²¹ V/m² where it is small.", "The remaining notes are on the crystal's structure and ground state.", "Another structure of this formula, one built by analogy with a form of CaAs, in space group P6_3/mmc, lies 61 meV per atom below the crystal."]}, "run_times": {"this_property": ["r²SCAN+rVV10 single point with electric field gradients, 2 runs (4 atoms, 800 eV cutoff): 41 s (3,360 k-points) and 91 s (8,625 k-points) on 16 vCPUs (Intel Xeon).", "r²SCAN+rVV10 single point (4 atoms, 1,750 k-points): 16 s on 16 vCPUs (Intel Xeon).", "Together these used 39 vCPU-minutes."]}}